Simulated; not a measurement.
{"material": "A free film of β (C2/m) Ga2O3 with (001) faces, 6 layers of cations thick, in a 2×1 cell, at its crystal's own lattice, with 4 × (HF taken up) on each face of the cell", "series": ["A free film of β (C2/m) Ga2O3 with (001) faces, 6 layers of cations thick, in a 2×1 cell, at its crystal's own lattice, with both faces ended alike. What changes is the ending.", "A free film of β (C2/m) Ga2O3 with (001) faces, 6 layers of cations thick, in a 2×1 cell, at its crystal's own lattice, with n × (HF taken up) on each face of the cell. What changes is the number n."], "method": "Plane-wave PAW DFT in VASP 6.6.1, with static nuclei and a 600 eV cutoff, on a neutral periodic film of Ga24O36F8H8 with 14 Å of vacuum and a dipole correction. It was cut from the crystal's r²SCAN+rVV10 structure (indexed on a cell of 12.246, 3.042 and 5.813 Å at 90.0°, 103.8° and 90.0°), with a face of 6.084 × 6.309 Å at 76.0°. Energies are on a 3×3 k-mesh. Levels are on a 3×4 one with Γ, which can miss a band's edge, and so are HSE06's energies, as differences from r²SCAN+rVV10's. One-shot HSE06 is HSE06's energy and levels on r²SCAN+rVV10's orbitals, without self-consistency. There is no vibrational energy, substrate or electrode. The learned potential PET-MAD, with an electrostatic term of ours, relaxed 1011 arrangements of a face on 2 cuts of the crystal, with the inside held, and then 64 whole films. With its steps, r²SCAN+rVV10 relaxed 8 structures, and this is the lowest that keeps the phase. The others ended +0.03, +0.53, +0.70, +0.86, +0.87, +0.87 and +0.88 eV from it. No larger cell was searched, and no other phase unless the film fell into it. Its cations were cut only as they can be in the face's smallest cell. Every atom was free, with no symmetry. The other functionals' values are single points on that structure and on its crystal's. By our own marks, a film keeps its phase if at most a twentieth of its middle layers' bonds break, as few are new, and as vectors they lie within 0.35 Å of the crystal's on average. A bond that moves by over 1.2 Å counts as broken.", "known_errors": ["We have no measured energy for this sort of ending.", "The crystals' ionisation energies in HSE06, one-shot or self-consistent, against 9 from photoemission on oxides and GaN: 7% off on average (our mark is 10%), and 3 are too large in size; the changes between them are 71% off (mark 50%), and 24 of 27 go the right way. This missed our marks.", "A search with twice the effort, from another seed, found a lower form, by over 0.02 J/m², in 3 of 34 films with an ending or moved ions that keep their phase. The largest gain was 0.09 J/m², or 8% of their mean surface energy.", "The records give the forms so found, but a film with no such start may have missed as much.", "With hydrogen on the faces, the levels depend on which of several nearly tied arrangements is lowest. In 33 of our first 94 watered films with several forms, those within 0.1 eV of each other differed by over 0.5 eV in the vacuum's step, and by up to 1.9 eV, or 30% of an ionisation energy.", "In PBEsol, Quantum ESPRESSO's energies for each area differ from VASP's by 1.1% on average, in 82 of our bare films.", "On average over the 11 of our bare Ga2O3 films that had both, one-shot HSE06 differs from self-consistent HSE06 by 0.3% in the energy for each area, +0.09 eV (+1.2%) in the ionisation energy and +0.02 eV (+0.5%) in the gap."], "doubts": ["Some of these results are doubtful; see the notes after them."], "thickness_at_the_crystal's_density_nm": 1.69, "r²SCAN+rVV10_phase": "Of the 56 bonds that its middle has as cut, it has broken 0, and it has made 0 new. As vectors they lie 0.02 Å from the crystal's. The coordination there is 4.9. So it keeps its phase.", "energies": {"about": "The film's energy over that of its crystal and the gases, for the area of its two faces, so it's their mean. The cell takes up 8 HF, as free molecules at 0 K.", "surface_energy_J_per_m2": {"r²SCAN+rVV10": -1.074, "r²SCAN": -1.154, "PBEsol": -1.031, "LDA": -1.347, "one-shot HSE06": -1.036}, "the_compound's_usual_phase": "β (C2/m)", "the_film's_energy_over_that_phase's_crystal_and_the_gases_meV_per_cation": {"r²SCAN+rVV10": -208.1, "r²SCAN": -223.6, "PBEsol": -199.8, "LDA": -261.1, "one-shot HSE06": -200.7}, "coverage": "10.74 × (HF taken up) per nm²", "energy_of_the_change_from_the_bare_film_eV": {"for": "each (HF taken up)", "r²SCAN+rVV10": -1.551, "r²SCAN": -1.461, "PBEsol": -1.315, "LDA": -1.625, "one-shot HSE06": -1.281, "methods_agree_on_the_sign": "yes"}}, "r²SCAN+rVV10_stress": {"about": "The film's stress beyond its crystal's, as the mean of its two faces. It's positive where a face would shrink, and x is along the cell's first axis.", "surface_stress_N_per_m": {"xx": 0.16, "yy": -1.74, "xy": 0.01}}, "levels_eV": {"the_top's_vacuum_over_the_bottom's": {"r²SCAN+rVV10": 0.0, "r²SCAN": 0.0, "PBEsol": 0.0, "LDA": 0.0}, "about_the_edges": "Against the vacuum beside each face. The film's own edges are its last filled and first empty levels, wherever in the film they lie. The crystal's edges are those of the bulk, placed by the mean potential at the middle layers' cations, so they leave out surface states and confinement.", "the_film's_own_edges": {"r²SCAN+rVV10": {"top": {"ionisation_energy": 8.09, "electron_affinity": 4.78}, "bottom": {"ionisation_energy": 8.08, "electron_affinity": 4.77}, "gap": 3.31}, "one-shot HSE06": {"top": {"ionisation_energy": 8.94, "electron_affinity": 4.44}, "bottom": {"ionisation_energy": 8.94, "electron_affinity": 4.44}, "gap": 4.5}}, "the_crystal's_edges": {"r²SCAN+rVV10": {"top": {"ionisation_energy": 8.08, "electron_affinity": 5.14}, "bottom": {"ionisation_energy": 8.08, "electron_affinity": 5.13}, "gap": 2.94}, "one-shot HSE06": {"top": {"ionisation_energy": 8.93, "electron_affinity": 4.81}, "bottom": {"ionisation_energy": 8.92, "electron_affinity": 4.8}, "gap": 4.12}}, "change_in_the_crystal's_ionisation_energy_from_the_bare_film_as_the_faces'_mean": {"r²SCAN+rVV10": -0.39, "one-shot HSE06": -0.4, "methods_agree_on_the_sign": "yes"}}, "r²SCAN+rVV10_structure": {"about": "Coordinations are Hoppe's effective ones, with their weighted bond lengths. An anion's charge is Bader's, with its hydrogens'. A face's anions are those down to 1.2 Å under its outer layer of cations.", "space_group_within_0.05_A": "P-1", "its_cut_leaves_two_like_faces": true, "the_crystal": {"coordination": 4.9, "bond_A": 1.931, "bader_charge_e": 1.95, "anions": ["8 O on 3 cations at 1.89 Å, -1.30 e", "4 O on 4 cations at 2.01 Å, -1.31 e"]}, "layers_of_cations_from_the_top": {"coordination": [5.0, 4.9, 4.9, 4.9, 4.9, 5.0], "bond_A": [1.909, 1.921, 1.93, 1.93, 1.921, 1.909], "bader_charge_e": [2.03, 1.96, 1.95, 1.95, 1.96, 2.03]}, "spacings_between_them_A": [3.303, 2.7, 2.928, 2.7, 3.303], "their_changes_from_the_crystal's_percent": [12.7, -0.5, -0.1, -0.5, 12.7], "each_face's_anions_and_any_foreign_ones_inside": {"top": ["1 F on 1 cation at 1.78 Å, -0.73 e", "2 F on 2 cations at 1.96 Å, -0.77 e", "1 F on 3 cations at 2.09 Å, -0.77 e", "2 O on 3 cations at 1.88 Å, -1.29 e", "1 OH on 2 cations at 1.86 Å, -0.62 e", "1 OH2 on 0 cations, +0.05 e"], "bottom": ["1 F on 1 cation at 1.78 Å, -0.73 e", "2 F on 2 cations at 1.96 Å, -0.77 e", "1 F on 3 cations at 2.09 Å, -0.77 e", "2 O on 3 cations at 1.88 Å, -1.29 e", "1 OH on 2 cations at 1.86 Å, -0.62 e", "1 OH2 on 0 cations, +0.05 e"], "inside": ["2 OH on 2 cations at 1.92 Å, -0.66 e"]}, "cell_A": [[6.084, 0.0, 0.0], [1.521, 6.123, 0.0], [0.0, 0.0, 35.5]], "fractional_positions": {"H": "0.0450 0.7974 0.8030; 0.2718 0.8623 0.7949; 0.0295 0.9877 0.7527; 0.5172 0.9265 0.6662; 0.8045 0.7862 0.3341; 0.2916 0.7242 0.2476; 0.0489 0.8478 0.2053; 0.2755 0.9126 0.1970", "O": "0.1073 0.9126 0.7933; 0.9787 0.0210 0.7257; 0.8495 0.6223 0.7079; 0.3441 0.6352 0.7058; 0.6843 0.2736 0.6757; 0.1839 0.2770 0.6738; 0.0319 0.8705 0.6436; 0.5268 0.8916 0.6396; 0.8695 0.5205 0.6179; 0.3724 0.5188 0.6177; 0.7192 0.1378 0.5896; 0.2128 0.1358 0.5890; 0.5496 0.8024 0.5699; 0.0499 0.8011 0.5698; 0.3948 0.4200 0.5408; 0.8946 0.4216 0.5406; 0.2376 0.0485 0.5174; 0.7380 0.0492 0.5173; 0.5837 0.6636 0.4830; 0.0840 0.6644 0.4829; 0.4270 0.2913 0.4597; 0.9268 0.2929 0.4595; 0.2718 0.9118 0.4304; 0.7720 0.9106 0.4304; 0.1089 0.5770 0.4112; 0.6024 0.5752 0.4107; 0.9493 0.1941 0.3826; 0.4523 0.1923 0.3824; 0.7950 0.8210 0.3607; 0.2898 0.8421 0.3567; 0.1376 0.4355 0.3265; 0.6371 0.4388 0.3246; 0.9774 0.0769 0.2945; 0.4720 0.0900 0.2924; 0.3429 0.6912 0.2745; 0.2134 0.7975 0.2069", "F": "0.5576 0.7788 0.7815; 0.6448 0.3774 0.7453; 0.1856 0.3292 0.7442; 0.5042 0.0022 0.7151; 0.8174 0.7100 0.2852; 0.1356 0.3831 0.2560; 0.6768 0.3347 0.2549; 0.7631 0.9332 0.2187", "Ga": "0.5757 0.7085 0.7330; 0.9332 0.3091 0.7080; 0.4186 0.3196 0.7072; 0.0526 0.7854 0.6937; 0.6619 0.3583 0.6265; 0.1607 0.3590 0.6245; 0.2882 0.8289 0.6094; 0.7968 0.8306 0.6093; 0.4736 0.1073 0.5500; 0.9721 0.1100 0.5499; 0.6033 0.5849 0.5330; 0.1041 0.5843 0.5327; 0.2175 0.1288 0.4676; 0.7183 0.1279 0.4673; 0.3495 0.6031 0.4504; 0.8480 0.6055 0.4503; 0.5250 0.8823 0.3910; 0.0334 0.8840 0.3909; 0.1612 0.3539 0.3757; 0.6598 0.3547 0.3738; 0.2691 0.9268 0.3066; 0.9027 0.3925 0.2930; 0.3882 0.4031 0.2923; 0.7459 0.0035 0.2673"}}, "notes_on_the_results": {"doubts": ["It lies on another cut of the crystal than the one that breaks the fewest bonds, on which it ended higher or left its phase. Like films may lie on either cut, and a difference between them can be mainly due to that.", "Some of its molecules are on no cation, and can turn at little cost, so its levels and the vacuum's step are those of just one of many nearly tied arrangements."]}, "run_times": ["a crystal's r²SCAN+rVV10 relaxation in VASP, with steps from PET-MAD (10 atoms): 616 s on 16 vCPUs (AMD EPYC).", "a search of the faces with the learned potential PET-MAD, 7 runs (30 to 76 atoms): 89 to 633 s each on 16 vCPUs (AMD EPYC, Intel Xeon).", "a film's r²SCAN+rVV10 relaxation in VASP, with steps from PET-MAD, 4 runs (30 atoms): 316 to 774 s each on 16 vCPUs (AMD EPYC, Intel Xeon).", "a film's r²SCAN+rVV10 relaxation in VASP, with steps from PET-MAD, 12 runs (76 atoms): 682 to 2,391 s each on 32 vCPUs (AMD EPYC, Intel Xeon).", "relaxations with the learned potential PET-MAD, 5 runs (30 to 76 atoms): 16 to 32 s each on 8 vCPUs (AMD EPYC, Intel Xeon).", "a film's single points in VASP, in r²SCAN+rVV10, r²SCAN, PBEsol and the LDA, with Bader's charges by critic2 (76 atoms): 2,560 s on 32 vCPUs (AMD EPYC).", "a film's one-shot HSE06 single point in VASP, after one in r²SCAN+rVV10 (76 atoms): 1,350 s on 32 vCPUs (AMD EPYC).", "a crystal's single points in VASP, in r²SCAN+rVV10, r²SCAN, PBEsol and the LDA, with Bader's charges by critic2, 2 runs (10 to 20 atoms): 281 to 655 s each on 16 vCPUs (AMD EPYC, Intel Xeon).", "a crystal's one-shot HSE06 single point in VASP, after one in r²SCAN+rVV10, 3 runs (10 to 20 atoms): 401 to 800 s each on 16 vCPUs (AMD EPYC).", "a film's single points in VASP, in r²SCAN+rVV10, r²SCAN, PBEsol and the LDA, with Bader's charges by critic2 (30 atoms): 1,220 s on 16 vCPUs (Intel Xeon).", "a film's one-shot HSE06 single point in VASP, after one in r²SCAN+rVV10 (30 atoms): 635 s on 16 vCPUs (AMD EPYC).", "a crystal's single points in VASP, in r²SCAN+rVV10, r²SCAN, PBEsol and the LDA, with Bader's charges by critic2 (10 atoms): 252 s on 8 vCPUs (AMD EPYC).", "a molecule's r²SCAN+rVV10 relaxation in VASP, and its single points in the other functionals (2 atoms): 496 s on 16 vCPUs (AMD EPYC)."]}